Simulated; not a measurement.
{"formula": "K6Yb3P5S20", "space_group": "C2/c", "property": "relaxed structure and ground state", "method": {"name": "PBE", "program": "dft", "in_general": "The crystal is relaxed with density functional theory in a plane-wave PAW code, using PBE, a GGA functional, with spin. DFT starts from a learned potential's guess (PET-MAD or PET-OMat) where that lies near the starting structure, and from the starting structure too where the guess goes far. A few collinear magnetic orders are tried wherever a moment survives, and the relaxation keeps the starting symmetry unless such an order lowers it. All this is at 0 K, for perfectly ordered crystals, without zero-point energy, spin–orbit coupling, a Hubbard U or long-range dispersion forces.", "caveats": ["The ground state's runs didn't search the filling of the open d or f shell, so a state of lower energy, perhaps with a gap, may have been missed."]}, "notes": ["Yb's 4f electrons are in the valence. Functionals often place such levels poorly, and we haven't tested PBE on them."], "structure": {"cell": {"a": 27.718, "b": 12.871, "c": 25.78, "beta": 118.22}, "sites": [["K", "8f", 0.0292, 0.1772, 0.0224], ["K", "8f", 0.0678, 0.2125, 0.2301], ["K", "8f", 0.0749, 0.2065, 0.7313], ["K", "8f", 0.1676, 0.3319, 0.5782], ["K", "8f", 0.1771, 0.406, 0.3595], ["K", "8f", 0.2156, 0.2929, 0.0729], ["Yb", "8f", 0.0136, 0.4852, 0.8777], ["Yb", "8f", 0.1274, 0.0114, 0.4388], ["Yb", "8f", 0.2338, 0.0348, 0.2426], ["P", "8f", 0.0704, 0.2675, 0.4097], ["P", "8f", 0.0822, 0.2561, 0.908], ["P", "8f", 0.1268, 0.4574, 0.6915], ["P", "8f", 0.17, -0.0038, 0.5945], ["P", "8f", 0.1795, 0.0272, 0.3376], ["S", "8f", 0.0269, 0.1306, 0.389], ["S", "8f", 0.0351, 0.1276, 0.8993], ["S", "8f", 0.0472, 0.3587, 0.4604], ["S", "8f", 0.0523, 0.3536, 0.3347], ["S", "8f", 0.0513, 0.3372, 0.8295], ["S", "8f", 0.0706, 0.3691, 0.623], ["S", "8f", 0.081, 0.4534, 0.2186], ["S", "8f", 0.082, 0.358, 0.97], ["S", "8f", 0.0957, 0.0433, 0.5291], ["S", "8f", 0.0988, 0.0224, 0.3179], ["S", "8f", 0.1517, 0.2306, 0.4519], ["S", "8f", 0.1589, 0.2009, 0.9325], ["S", "8f", 0.1634, 0.1332, 0.1384], ["S", "8f", 0.1736, 0.4553, 0.1657], ["S", "8f", 0.1803, 0.3673, 0.7609], ["S", "8f", 0.1954, 0.0983, 0.7982], ["S", "8f", 0.1976, 0.1601, 0.304], ["S", "8f", 0.2082, 0.1112, 0.6565], ["S", "8f", 0.2158, 0.0361, 0.0527], ["S", "8f", 0.2267, 0.0246, 0.4273]], "relaxed_in": "PBE", "starting_structure": "a measured one from the Crystallography Open Database", "before_relaxation": {"space_group": "C2/c", "cell": {"a": 27.12, "b": 12.551, "c": 25.193, "beta": 118.94}, "sites": [["K", "8f", 0.0308, 0.1786, 0.0217], ["K", "8f", 0.0686, 0.2107, 0.2303], ["K", "8f", 0.0722, 0.2054, 0.732], ["K", "8f", 0.1682, 0.3326, 0.577], ["K", "8f", 0.1779, 0.4018, 0.3624], ["K", "8f", 0.2178, 0.2899, 0.0736], ["Yb", "8f", 0.0141, 0.4903, 0.8775], ["Yb", "8f", 0.125, 0.0062, 0.4374], ["Yb", "8f", 0.2327, 0.0302, 0.2434], ["P", "8f", 0.0674, 0.2624, 0.4078], ["P", "8f", 0.0831, 0.2621, 0.9056], ["P", "8f", 0.1267, 0.4623, 0.69], ["P", "8f", 0.1697, 0.0006, 0.5947], ["P", "8f", 0.1773, 0.0278, 0.3362], ["S", "8f", 0.021, 0.1267, 0.3848], ["S", "8f", 0.0341, 0.1338, 0.8969], ["S", "8f", 0.0454, 0.356, 0.4604], ["S", "8f", 0.0503, 0.3509, 0.332], ["S", "8f", 0.0505, 0.3483, 0.8263], ["S", "8f", 0.0679, 0.3733, 0.6204], ["S", "8f", 0.0821, 0.4445, 0.2177], ["S", "8f", 0.0863, 0.3658, 0.9706], ["S", "8f", 0.0935, 0.0479, 0.5278], ["S", "8f", 0.0951, 0.0302, 0.3158], ["S", "8f", 0.1503, 0.2248, 0.4515], ["S", "8f", 0.1599, 0.2024, 0.9277], ["S", "8f", 0.163, 0.1311, 0.1393], ["S", "8f", 0.1736, 0.4496, 0.1634], ["S", "8f", 0.1819, 0.3695, 0.7601], ["S", "8f", 0.1911, 0.1003, 0.7954], ["S", "8f", 0.1958, 0.1628, 0.3013], ["S", "8f", 0.2087, 0.1166, 0.6585], ["S", "8f", 0.2154, 0.0325, 0.0523], ["S", "8f", 0.2264, 0.0249, 0.4279]]}}, "values": {"volume_Å3_per_atom": 29.8, "density_g_per_cm3": 2.54, "formation_energy_eV_per_atom": -0.981, "band_gap_eV": 0.0, "magnetic_order": "ferromagnetic", "net_spin_moment_μB_per_formula_unit": 3.0, "largest_atomic_spin_moment_μB": 0.58}, "measured": ["The calculation began from the structure of COD 4112969 (Journal of the American Chemical Society, 2004, doi:10.1021/ja0474648)."], "notes_on_the_results": {"notes": ["Relaxed K₆Yb₃P₅S₂₀: space group C2/c, 136 atoms in the primitive cell, 29.80 Å³ per atom, 2.54 g/cm³", "Neighbours: K1 has 7 S at 3.32 to 3.55 Å [1 more S at 4.24 Å]. K2 has 6 S at 3.13 to 3.45 Å. K3 and K4 have 7 S at 3.26 to 3.56 Å [more S from 4.12 Å]. K5 has 7 S at 3.22 to 3.90 Å [1 more S at 4.60 Å]. K6 has 8 S at 3.35 to 3.75 Å [1 more S at 4.39 Å]. Yb1 and Yb3 have 6 S at 2.73 to 2.79 Å. Yb2 has 8 S at 2.83 to 2.91 Å. P1, P2, P3, P4 and P5 have 4 S at 2.04 to 2.08 Å. S1, S2, S3, S5, S6, S7, S8, S9, S11, S12, S13, S16, S18, S19 and S20 have 1 P at 2.04 to 2.07 Å, 1 Yb at 2.73 to 2.91 Å and 2 K at 3.13 to 3.58 Å. S4 and S17 have 1 P at 2.07 to 2.08 Å, 1 Yb at 2.76 to 2.79 Å and 3 K at 3.25 to 3.63 Å. S10 and S15 have 1 P at 2.05 to 2.06 Å, 1 Yb at 2.73 to 2.83 Å and 2 K (1 at 3.16 to 3.36 and 1 at 3.56 to 3.90 Å). S14 has 1 P at 2.05 Å, 1 Yb at 2.74 Å and 2 K at 3.50 and 3.75 Å. The shortest K–P distance is 3.85 Å.", "DFT ends in this structure both from the starting structure and from a learned potential's guess.", "Formation energy: −0.981 eV per atom, from bcc K (space group Im-3m), fcc Yb (space group Fm-3m), black P (space group Cmce; measured enthalpies usually start from red P or else from white P, which lies higher) and orthorhombic S₈ (space group Fddd).", "Magnetism: undecided, since a doubled cell would be over our limit of 160 atoms, and so no order that alternates from cell to cell was tried. The results here are for the lowest order that was found without doubling the cell, which is ferromagnetic, with a net moment of 3.00 μB per formula unit (μ₀M = 0.035 T). There too, the lowest states are too close to rank with confidence. The moments within atomic spheres, whose radii are about 0.4 of each atom's shortest bond and so grow with it, are Yb1 0.56, Yb2 0.58, Yb3 0.57, S1 0.03, S2 0.06, S5 0.05, S8 0.03, S9 0.03, S12 0.06, S16 0.05, S18 0.04, S19 0.06, S20 0.04 μB.", "This is the lowest state found from 34 collinear starts (26 more did not converge). On the structure relaxed from parallel spins, rougher runs with fewer k-points give the states these energies in meV per Yb, by the share of pairs that are opposed: parallel, 0; all of Yb1–Yb1 at 6.26 Å, all of Yb3–Yb3 at 6.48 Å and all of Yb1–Yb1 at 6.71 Å, +0.6; none of Yb1–Yb1 at 6.26 Å, none of Yb3–Yb3 at 6.48 Å and all of Yb1–Yb1 at 6.71 Å, +2.5. With the full k-points, and relaxed only where that promised a gain, the best other state lies 0.6 meV per Yb higher. The list leaves out further states, from +2.6 up.", "Band gap (PBE): none, or under 0.05 eV. Its Fermi level lies about 0.1 eV below a gap of about 2.5 eV, with 12 holes between them for every 136 atoms. The density of states at the Fermi level, averaged over about 0.1 eV, is 0.80 per eV per atom. Its spin polarisation is 93%, in favour of the minority spin. It is a half-metal: the majority spin has a gap of 2.71 eV, with the Fermi level 0.11 eV above the gap's lower edge. But the average reaches an edge of that gap, so the polarisation isn't a half-metal's 100% in the other spin, and the crystal may only be near one."]}, "run_times": {"this_calculation": ["The learned potential PET-MAD, first guess at the structure, which DFT may not use (136 atoms): 44 s on 4 vCPUs (AMD EPYC).", "PBE single point, with its SCF unconverged, 82 runs (136 atoms, spin-polarised): from 23 min (3 k-points) to 8.5 h (12 k-points, light settings) on 16 vCPUs, summing to 213 h.", "PBE single point, with its SCF unconverged, 3 runs (136 atoms, 30 k-points, spin-polarised): 36 min to 3.5 h each on 32 vCPUs, summing to 7.3 h.", "PBE single point, 18 runs (136 atoms, spin-polarised): from 4.6 min (3 k-points) to 6.5 h (12 k-points, light settings) on 32 vCPUs, summing to 46 h.", "PBE single point, 21 runs (136 atoms, 12 k-points, light settings): from 2.9 min to 5.4 h (spin-polarised) on 16 vCPUs, summing to 37 h.", "PBE relaxation, with its SCF unconverged (136 atoms, 12 k-points, spin-polarised): 85 min on 16 vCPUs (Intel Xeon).", "PBE relaxation (136 atoms, 12 k-points, spin-polarised, 10 steps): 8.8 h on 32 vCPUs (AMD EPYC).", "PBE relaxation (136 atoms, 9 k-points, spin-polarised, 5 steps): 92 min on 16 vCPUs (Intel Xeon).", "PBE single point, out of memory, 46 runs (136 atoms, spin-polarised): from 1 s (12 k-points, light settings) to 23 s (30 k-points) on 32 vCPUs, summing to 1.8 min.", "PBE single point with band energies, with its SCF unconverged, 2 runs (136 atoms, 30 k-points, spin-polarised): 53 min (bands at 47 k-points) and 54 min (bands at 33 k-points) on 32 vCPUs (Intel Xeon).", "PBE single point with band energies, 2 runs (136 atoms, 30 k-points, spin-polarised): 87 min (bands at 33 k-points) and 99 min (bands at 47 k-points) on 32 vCPUs (Intel Xeon).", "Together these used 6198 vCPU-hours."]}}